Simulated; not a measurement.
{"formula": "ZrTiRu", "space_group": "P4/nmm", "property": "relaxed structure and formation energy", "method": {"name": "r²SCAN", "program": "dft", "known_error": "On alloys and other crystals with few anions or none in our tests, it missed measured formation enthalpies by 0.05 eV per atom and volumes by 1.5% on average. Its competing phases and elements may have used any of our builds. Put on one zero, their energies agreed within 0.13 meV per atom in nine of ten, but about one magnetic run in fifty ended in another state."}, "notes": ["A learned potential took the relaxation's first steps, and DFT finished it. No distortion of lower symmetry was looked for, except any that an order of spins or orbitals brings, so the crystal may be unstable against one.", "The hull is built from a list of measured and predicted phases of these elements, in the same method. Most of those were relaxed by a learned potential and then loosely by DFT, which in a few left the potential's cell as it was.", "In our tests the cohesive energies of 22 transition metals missed by 0.4 eV per atom on average, and a compound carries its elements' errors in proportion.", "The states at the Fermi level are averaged over about 0.1 eV.", "The formation energy is relative to ω-Zr (lower in r²SCAN than its usual form), ω-Ti (lower in r²SCAN than its usual form) and hcp Ru.", "Our list of phases has no other structure of this formula, so none was compared."], "structure": {"origin_choice": 2, "cell": {"a": 3.171, "c": 10.227}, "sites": [["Zr", "2c", 0.25, 0.25, 0.106], ["Ti", "2c", 0.25, 0.25, 0.4126], ["Ru", "2c", 0.25, 0.25, 0.7254]], "relaxed_in": "r²SCAN", "before_relaxation": {"source": "a calculated one from the Alexandria database", "space_group": "P4/nmm", "origin_choice": 2, "cell": {"a": 3.184, "c": 10.26}, "sites": [["Zr", "2c", 0.25, 0.25, 0.1055], ["Ti", "2c", 0.25, 0.25, 0.4134], ["Ru", "2c", 0.25, 0.25, 0.724]]}}, "values": {"formation_energy_eV_per_atom": -0.466, "energy_above_hull_meV_per_atom": 93, "cohesive_energy_eV_per_atom": 6.02, "band_gap_eV": 0.0, "states_at_fermi_level_per_eV_per_atom": 0.95, "unenhanced_sommerfeld_coefficient_mJ_per_K2_per_mol_of_atoms": 2.25, "density_g_per_cm3": 7.76, "volume_Å3_per_atom": 17.14, "magnetic_order": "none", "dimensions_of_bonding": 3, "is_polar": false, "nearest_neighbours_Å": {"Ti–Ru": 2.65, "Zr–Ru": 2.83}, "neighbours": {"Zr": "4 Ru at 2.83 Å, 8 Zr (4 at 3.12 and 4 at 3.17 Å) and 1 Ti at 3.14 Å", "Ti": "5 Ru (4 at 2.65 and 1 at 3.20 Å), 8 Ti (4 at 2.87 and 4 at 3.17 Å) and 1 Zr at 3.14 Å", "Ru": "5 Ti (4 at 2.65 and 1 at 3.20 Å), 4 Zr at 2.83 Å and 4 Ru at 3.17 Å"}, "lowest_mixture_of_other_formulas": [{"formula": "TiRu", "space_group": "Pm-3m", "share_of_atoms": 0.667, "formation_energy_eV_per_atom": -0.839, "structure_is_from": "the Materials Project"}, {"formula": "Zr", "share_of_atoms": 0.333}], "energy_above_that_mixture_meV_per_atom": 93}, "notes_on_the_results": {"notes": ["No lower state came from starting with parallel or opposed spins."]}, "run_times": {"relaxation_and_ground_state": ["The learned potential PET-MAD, first guess at the structure, which DFT may not use (6 atoms): 16 s on 4 vCPUs (Intel Xeon).", "r²SCAN single point, 16 runs: from 7 s (6 atoms, 324 k-points, light settings) to 32 s (12 atoms, 192 k-points, spin-polarised, light settings) on 4 vCPUs (Intel Xeon), summing to 4.5 min.", "r²SCAN single point (12 atoms, 192 k-points, spin-polarised, light settings): 7 s on 16 vCPUs (AMD EPYC).", "r²SCAN relaxation (6 atoms, 392 k-points, 6 steps): 26 s on 4 vCPUs (Intel Xeon).", "r²SCAN single point with band energies (6 atoms, 432 k-points, bands at 207 k-points): 28 s on 4 vCPUs (Intel Xeon).", "Together these used 24 vCPU-minutes."]}}